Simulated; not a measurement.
{"formula": "FePt6In", "space_group": "P4/mmm", "property": "orbital make-up of the electronic states", "method": {"name": "r²SCAN, with Löwdin's projections of the states", "program": "our DFT code", "known_error": "In our tests on 61 crystals, our DFT code and VASP agreed within 0.05 eV on a centre and 1 point on a share nine times in ten, but another choice of orbitals often changes a share by 10 to 60% of itself, and typically moves a centre by 0.1 eV, or by 0.3 for an early metal's d and 0.7 for a metal's p."}, "notes": ["Our DFT code projects the states on free atoms' orbitals, made orthogonal by Löwdin's method, and our own script averages over energy, so counts and shares are approximate.", "A shell's centre is the mean energy of the middle 80% of its filled states, over all its element's atoms, and its marks are the means around their 10% and 90% points. Its count includes its share of the bonds, so a formally empty shell has one too.", "Energies are from the Fermi level, and states are counted down to −12 eV, or −17 for In 5s and In 5p. A shell may have gaps between its marks, so its centre is a mean and needn't be a level. Weight in a distant band can pull a mark far out, and the centre too.", "Densities of states are of both spins, and are converged to about 5%, except beside narrow peaks and in dips. Those at the Fermi level are averaged over about 0.1 eV, so beside a steep edge they take in its tail.", "The rest of the states lies in shells that aren't named, such as most elements' outer s, or in no orbital, as between the atoms. Most metals' empty p shells aren't projected on, so their neighbours' counts and shares take in part of that weight.", "These states are calculated without spin–orbit coupling, which would split In 5p and Pt 5d.", "The remaining notes are on the crystal's structure and ground state.", "r²SCAN can give a metal moments that are too large, or that the real one lacks, and can choose the wrong order."], "caution": "The crystal's structure or ground state is in some doubt; see the notes after the results.", "structure": {"cell": {"a": 3.945, "c": 7.928}, "sites": [["Fe", "1a", 0, 0, 0], ["Pt", "1c", 0.5, 0.5, 0], ["Pt", "1d", 0.5, 0.5, 0.5], ["Pt", "4i", 0, 0.5, 0.2385], ["In", "1b", 0, 0, 0.5]], "relaxed_in": "r²SCAN", "starting_structure": "a calculated one from the Alexandria database"}, "values": {"filled_shells": {"Fe 3d": {"electrons_per_atom": 6.3, "centre_eV": -4.2, "lower_mark_eV": -6.1, "upper_mark_eV": -1.4}, "Pt 5d": {"electrons_per_atom": 9.0, "centre_eV": -3.4, "lower_mark_eV": -5.9, "upper_mark_eV": -1.1}, "In 5s": {"electrons_per_atom": 1.2, "centre_eV": -6.43, "lower_mark_eV": -9.4, "upper_mark_eV": -0.6}, "In 5p": {"electrons_per_atom": 2.1, "centre_eV": -4.78, "lower_mark_eV": -7.8, "upper_mark_eV": -1.6}}, "states_at_the_fermi_level_per_eV_per_atom": 0.7, "mean_states_per_eV_per_atom_in_ranges_from_the_fermi_level": {"−1.5 to 0 eV": 0.9, "−0.3 to 0 eV": 0.73, "0 to 0.3 eV": 0.56, "0 to 1.5 eV": 0.61}, "shares_at_the_fermi_level_percent": {"Pt 5d": 87, "Fe 3d": 4, "In 5p": 2, "In 5s": 1, "the rest": 7}, "states_at_the_fermi_level_per_eV_per_atom_of_its_element": {"Fe 3d": 0.22, "Pt 5d": 0.82, "In 5s": 0.049, "In 5p": 0.09}}, "ground_state": {"method": "r²SCAN", "program": "our DFT code", "energy_above_hull_meV_per_atom": 0, "magnetic_order": "antiferromagnetic", "kind_of_order_is_decided_in_this_method": false}, "notes_on_the_results": {"notes": ["Within 1.5 eV of the Fermi level the density of states, per eV and atom and averaged over about 0.1 eV, is highest (1.43) at the lower end of that range. Within 1.5 eV of the Fermi level it is lowest (0.25) at the upper end of that range.", "The remaining notes are on the crystal's structure and ground state.", "The magnetic order is undecided, since the lowest states are too close to rank with confidence."]}, "run_times": {"this_property": ["Our DFT code, r²SCAN single point with density of states (16 atoms, 225 k-points, 1,700-point k-mesh for the density of states, spin-polarised): 95 s on 16 vCPUs (AMD EPYC)."]}}